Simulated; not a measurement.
{"formula": "SrCu3", "space_group": "Pmmn", "property": "optical response and colour of a metal", "method": {"name": "r²SCAN", "program": "dft", "known_error": "In our tests on 21 metals, its reflectance near 633 nm missed the measured one by 4 percentage points in the median, but by 19 to 28 in copper, TiN and AuAl₂, and in an earlier test by 38 in VN."}, "notes": ["The spectrum is that of independent particles, without local fields or spin–orbit coupling. The free electrons' damping isn't calculated, but taken as 0.1 eV. The transitions between bands are smeared by 0.1 eV, and their lifetimes, which would smooth peaks and dips, are left out.", "A reflectance is a flat surface's at normal incidence, and the colour is that of its mirror reflection in daylight. They and ε are means over polarisations. The film is free-standing and has that mean ε, and the sunlight is AM1.5G. The sphere is far smaller than the wavelength, and a value for a range is a mean over photon energy.", "r²SCAN puts the filled d bands of Cu too high, so any transitions from them begin too low, in a true metal by some tenths of an eV.", "The lowest plasmon is taken as the first energy at which ε₁ rises through zero with an ε₂ under 2, or under 5 if that zero is sharp. The strongest peak of energy loss can lie far higher."], "structure": {"origin_choice": 2, "cell": {"a": 4.161, "b": 6.623, "c": 5.696}, "sites": [["Sr", "2a", 0.25, 0.25, 0.118], ["Cu", "2b", 0.25, 0.75, 0.3632], ["Cu", "4e", 0.25, 0.0608, 0.5991]], "relaxed_in": "r²SCAN", "starting_structure": "a calculated one from the Alexandria database"}, "values": {"unscreened_plasma_energy_of_free_electrons_eV": 5.16, "least_unscreened_plasma_energy_over_polarisations_eV": 2.88, "polarisation_of_plasmon_and_onset": "along a", "lowest_plasmon_eV": 7.09, "interband_onset_eV": null, "reflectance_percent": {"450 nm": 50, "550 nm": 62, "633 nm": 68, "650 nm": 69}, "permittivity_at_633_nm": {"ε1": -8.8, "ε2": 9.2}, "interband_ε2": {"0.5 eV": 79, "0.75 eV": 26, "1 eV": 13, "1.25 eV": 17, "1.5 eV": 16, "2 eV": 8.7, "3 eV": 6.2, "5 eV": 3.4}, "plasmonic_quality_−ε1/ε2_at_633_nm": 0.96, "colour_CIELAB": {"L*": 83, "a*": 1, "b*": 11, "C*": 11}, "sunlight_absorbed_by_an_opaque_piece_percent": 32, "daylight_through_a_10_nm_film_percent": 44, "width_of_hyperbolic_range_eV": 0.24, "absorption_of_a_small_sphere_in_water_um2_per_um3": {"400 to 700 nm": 30, "700 to 1350 nm": 3.7}, "mean_interband_ε2_from_800_to_2500_nm": 24}, "ground_state": {"method": "r²SCAN", "program": "dft", "energy_above_hull_meV_per_atom": 17, "magnetic_order": "none"}, "notes_on_the_results": {"notes": ["The free electrons' plasma energy is 5.16 eV (6.4 along a, 5.5 along b and 2.9 along c). The plasmon is given for light polarised along a, where the crystal conducts best. With the transitions between bands, the lowest plasmon lies at 7.09 eV, where that polarisation's ε₁ rises through zero and ε₂, with the free electrons' part, is 1.4. By axis, the lowest plasmons are: 7.09 eV along a, 7.37 eV along b and none under 8 eV (a zero at 0.77 eV is too damped) along c.", "Up to 8 eV, the mean ε₂ of the transitions between bands has a local peak of 19 at 1.4 eV. For light polarised along a, the ε₂ of the transitions between bands is already over 1 at 0.3 eV, the lowest energy that is looked at, so no onset is given. A clear window, in which it stays under 1 just above the plasmon, is looked for only where the plasmon lies under 5 eV.", "At 633 nm, by axis, ε is −11 + 5.7i along a, −11 + 8.9i along b and −3.8 + 13i along c. Depending on the polarisation, it reflects 79% along a, 72% along b and 54% along c, a contrast of 25 points.", "The absorption of a small sphere of it in water has no strong, clear peak between 0.5 and 5 eV, but rises to 119 μm² per μm³ by 5 eV. The sphere's plasmon needs ε₁ near −3.5 and a small ε₂.", "From 0.93 eV to 1.17 eV the crystal is hyperbolic: ε₁ is negative for one polarisation and positive for another, and in both larger in size than ε₂. The loss matters least at 1.04 eV, where ε is −59 + 16i along a, −35 + 18i along b and 15 + 11i along c. Its lower end is set by the positive ε₁, and just beyond it ε is 9.2 + 9.3i along c. Its upper end is set by the positive ε₁, and just beyond it ε is 20 + 21i along c.", "The remaining notes are on the crystal's structure and ground state.", "The crystal lies 17 meV per atom above another structure of this formula, one from OQMD in space group R-3m."]}, "run_times": {"this_property": ["r²SCAN single point with independent-particle optics (8 atoms, 400 k-points, 200-point k-mesh for the optics, 124 bands, k·p interpolation between the k-points): 88 s on 4 vCPUs (AMD EPYC)."]}}